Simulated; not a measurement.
{"formula": "K2MoO2(P2O7)", "space_group": "C2/c", "property": "orbital make-up of the electronic states", "method": {"name": "r²SCAN, with Löwdin's projections of the states", "program": "our DFT code", "known_error": "In our tests on 61 crystals, our DFT code and VASP agreed within 0.05 eV on a centre and 1 point on a share nine times in ten, but another choice of orbitals often changes a share by 10 to 60% of itself, and typically moves a centre by 0.1 eV, or by 0.3 for an early metal's d and 0.7 for a metal's p."}, "notes": ["Our DFT code projects the states on free atoms' orbitals, made orthogonal by Löwdin's method, and our own script averages over energy, so counts and shares are approximate.", "A shell's centre is the mean energy of the middle 80% of its filled states, over all its element's atoms, and its marks are the means around their 10% and 90% points. Its count includes its share of the bonds, so a formally empty shell has one too.", "What a shell has below the lowest energy that is counted, as in the 2s bands of N, O and F, is left out, so its count can be short.", "Energies are from the valence-band top, and states are counted down to −12 eV, or −17 for K 3p. A shell may have gaps between its marks, so its centre is a mean and needn't be a level. Weight in a distant band can pull a mark far out, and the centre too.", "The shares of the highest filled and the lowest empty state are means over any states that are degenerate with them. Those within 0.3 eV can differ, since a flatter band nearby can outweigh that state.", "The rest of the states lies in shells that aren't named, such as most elements' outer s, or in no orbital, as between the atoms. Most metals' empty p shells aren't projected on, so their neighbours' counts and shares take in part of that weight.", "The remaining notes are on the crystal's structure and ground state.", "In a wide-gap oxide of Ti, V, Nb, Ta, Mo or W, the gap in r²SCAN is typically 0 to 15% below the measured edge of absorption, by our tests."], "values": {"filled_shells": {"K 3p": {"electrons_per_atom": 6.0, "centre_eV": -10.64, "lower_mark_eV": -10.8, "upper_mark_eV": -10.5}, "Mo 4d": {"electrons_per_atom": 3.4, "centre_eV": -3.93, "lower_mark_eV": -6.4, "upper_mark_eV": -2.2}, "P 3p": {"electrons_per_atom": 1.1, "centre_eV": -4.93, "lower_mark_eV": -8.6, "upper_mark_eV": -1.7}, "O 2p": {"electrons_per_atom": 4.9, "centre_eV": -2.43, "lower_mark_eV": -6.1, "upper_mark_eV": -0.4}}, "shares_within_0.3_eV_of_the_valence_band_top_percent": {"O 2p": 98, "the rest": 2}, "shares_within_0.3_eV_of_the_conduction_band_bottom_percent": {"Mo 4d": 60, "O 2p": 33, "P 3p": 1, "the rest": 5}, "shares_of_the_highest_filled_state_percent": {"O 2p": 98, "the rest": 1}, "shares_of_the_lowest_empty_state_percent": {"Mo 4d": 60, "O 2p": 32, "P 3p": 1, "the rest": 6}}, "structure": {"cell": {"a": 13.75, "b": 8.017, "c": 15.513, "beta": 98.81}, "sites": [["K", "8f", 0.1431, 0.0838, 0.4755], ["K", "8f", 0.1458, 0.1634, 0.7381], ["Mo", "8f", 0.1155, 0.3546, 0.136], ["P", "8f", 0.0375, 0.3018, 0.9237], ["P", "8f", 0.1289, 0.4182, 0.3448], ["O", "8f", 0.0267, 0.1493, 0.8681], ["O", "8f", 0.0369, 0.3201, 0.3552], ["O", "8f", 0.0533, 0.4113, 0.5824], ["O", "8f", 0.0723, 0.2496, 0.0198], ["O", "8f", 0.1227, 0.4823, 0.2493], ["O", "8f", 0.1276, 0.4109, 0.8994], ["O", "8f", 0.148, 0.1719, 0.1884], ["O", "8f", 0.2229, 0.3327, 0.379], ["O", "8f", 0.2251, 0.4271, 0.1121]], "relaxed_in": "r²SCAN", "starting_structure": "a measured one from the Crystallography Open Database"}, "ground_state": {"method": "r²SCAN", "program": "our DFT code", "energy_above_hull_meV_per_atom": 0, "magnetic_order": "none"}, "notes_on_the_results": {"notes": ["The highest energy at which K 3p holds most of the states is −10.41 eV, and the next band begins 0.70 eV above that."]}, "run_times": {"this_property": ["Our DFT code, r²SCAN single point with density of states (56 atoms, 48 k-points, 256-point k-mesh for the density of states): 3.5 min on 16 vCPUs (AMD EPYC)."]}}